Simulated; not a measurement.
{"material": "amorphous Si₈₁H₇N₇C₅ at 2.258 g/cm³", "nominal_atomic_percent": {"C": 5.0, "H": 7.0, "N": 7.0, "Si": 81.0}, "how_its_cells_were_made": "Learned potentials (NEPs) cooled 6 melts of about 105 atoms (starting temperature 2300 to 2800 K) at 5.2 to 24 K/ps, at the stated density. Of several coolings of each, the amorphous one of lowest energy was annealed by the learned potential PET-MAD. The amorphous ones were 3 from NEP89 and 3 from the NEP fitted to PBEsol. VASP, in r²SCAN+rVV10 without spin, then relaxed each glass's atoms at 0 K. Springs hindered gas molecules from forming while it was hot. The density is an input. So fast a quench leaves far more dangling bonds than a real film has, and the composition may really crystallise or unmix.", "cell": "Number 4 of 6. One cell's values scatter about the glass's.", "atoms_in_the_cell": {"C": 5, "H": 7, "N": 7, "Si": 83}, "structure": {"method": "A learned potential's quench, last relaxed in r²SCAN+rVV10 by our DFT code.", "cubic_cell_side_angstrom": 12.244, "positions_angstrom": {"C": [[11.01, 10.78, 2.11], [4.09, 9.31, 10.83], [5.21, 10.81, 1.27], [8.97, 3.37, 1.53], [8.84, 7.44, 10.68]], "H": [[7.19, 6.66, 0.53], [0.41, 2.18, 4.08], [7.41, 7.49, 3.0], [7.48, 0.86, 2.25], [2.84, 1.72, 10.26], [6.01, 11.4, 8.42], [12.22, 8.13, 2.43]], "N": [[3.85, 7.96, 0.77], [9.68, 10.13, 11.74], [11.67, 8.13, 11.31], [6.73, 9.09, 0.04], [8.24, 10.49, 1.95], [9.23, 8.11, 1.2], [7.6, 11.97, 11.91]], "Si": [[11.73, 6.2, 7.7], [3.4, 0.57, 3.81], [0.37, 0.37, 6.81], [0.63, 2.42, 7.92], [10.26, 0.84, 9.58], [1.1, 4.6, 7.18], [0.35, 5.13, 3.25], [9.66, 9.8, 1.24], [2.92, 7.07, 5.89], [11.79, 9.09, 5.08], [4.98, 9.18, 0.26], [8.63, 5.02, 7.66], [0.46, 3.64, 1.37], [2.86, 3.35, 1.12], [6.38, 0.9, 11.61], [11.15, 2.28, 4.14], [6.72, 8.86, 8.15], [7.73, 6.97, 9.17], [11.97, 11.62, 8.89], [5.13, 11.3, 3.15], [10.38, 4.89, 9.21], [10.91, 0.21, 1.04], [9.6, 5.77, 11.23], [4.43, 12.19, 0.22], [9.03, 4.9, 2.73], [10.59, 2.38, 1.83], [11.55, 2.96, 9.79], [1.38, 9.84, 3.87], [2.85, 8.02, 11.55], [1.22, 11.21, 10.68], [8.11, 4.17, 0.01], [2.85, 1.12, 1.54], [3.58, 11.09, 10.44], [10.64, 9.72, 8.54], [10.18, 8.8, 10.65], [7.05, 0.37, 3.61], [7.93, 2.73, 6.95], [4.65, 8.35, 9.33], [4.54, 11.7, 8.3], [2.7, 5.61, 10.88], [8.57, 10.42, 7.46], [0.6, 4.54, 11.39], [4.93, 9.66, 4.83], [8.32, 9.2, 5.39], [4.52, 2.18, 5.2], [10.64, 10.94, 4.03], [4.38, 1.65, 7.57], [0.64, 6.92, 1.85], [7.01, 10.66, 0.77], [0.11, 8.5, 7.42], [4.04, 4.98, 2.45], [3.55, 10.44, 6.59], [2.0, 11.65, 5.32], [5.65, 6.27, 9.98], [8.85, 7.22, 2.65], [6.33, 8.14, 5.93], [9.37, 11.86, 11.51], [2.89, 4.75, 8.72], [3.09, 7.12, 2.09], [11.69, 6.5, 12.03], [2.69, 2.44, 8.95], [5.08, 6.11, 6.01], [6.47, 3.05, 10.7], [0.57, 10.35, 1.68], [0.98, 0.1, 0.49], [10.66, 0.52, 5.56], [9.1, 0.66, 7.4], [6.12, 2.96, 8.35], [7.33, 3.39, 2.73], [3.17, 8.4, 4.02], [1.86, 5.13, 5.08], [5.97, 4.52, 1.2], [0.76, 9.15, 11.82], [10.08, 5.9, 6.08], [2.6, 8.55, 7.69], [7.91, 7.84, 0.0], [8.37, 10.78, 3.68], [6.86, 2.32, 4.83], [9.95, 7.74, 4.67], [10.63, 4.51, 4.35], [5.12, 5.08, 8.09], [4.05, 4.42, 4.7], [4.48, 4.11, 11.66]]}}, "density": {"method": "It's an input.", "g_per_cm3": 2.26}, "pressure": {"method": "The static pressure at that density, in r²SCAN+rVV10 by our DFT code.", "known_error": "It was within 1.5 GPa of VASP's in 19 films. It depends on the quench, and isn't a prediction of a deposited film's stress.", "gpa": -1.3}, "thermal_conductivity": {"method": "Calculated by the harmonic theory of Allen and Feldman, in r²SCAN+rVV10 without spin, by our plane-wave PAW DFT code. That relaxed the cell's atoms again at its volume, to 0.003 eV/Å, and found its force constants by perturbation theory, at 500 eV and the k-point (¼, ¼, ¼). They were interpolated to 4×4×4 wavevectors. The long-ranged forces of the Born charges are left out in this cell, where the filled and empty levels at that k-point, which may be a defect's, lie within 0.5 eV, and the levels there are smeared by 0.05 eV. A mode's diffusivity sums its couplings to the others by the heat flux, and we gave that sum's delta function a Gaussian's standard deviation of 1.2 meV, which is four spacings of the lower half of the modes. The modes have Bose–Einstein statistics, and the structure is frozen at every temperature. Anharmonicity, the long free paths of sound waves, any electrons' heat and a film's interfaces are left out.", "known_error": "It failed its check, and can read far too low. For 17 films of silicon nitride, silicon and carbon at room temperature, it gave a median 0.7 of the measured value, and 0.4 to 1.0 for eight in ten. It told them apart no better than one constant does. Hydrogenated silicon came out at a third of the measured value, and a bulk diamond-like carbon at under a tenth. Three carbon films read 0.8 to 1.5 at room temperature, and 0.4 to 0.9 at 100 K.", "cautions": ["Some of these results are doubtful; see the notes after them."], "at_300_k_w_per_m_k": 0.688, "along_x_y_and_z_at_300_k_w_per_m_k": [0.682, 0.698, 0.685], "by_temperature_w_per_m_k": {"100 K": 0.41, "150 K": 0.54, "200 K": 0.616, "250 K": 0.66, "300 K": 0.688, "400 K": 0.72, "500 K": 0.735, "600 K": 0.744}, "notes_on_the_results": {"cautions": ["In this cell, halving or doubling the Gaussian changes the value at 300 K by 10%.", "In this cell, halving or doubling the Gaussian changes the value at 100 K by 17%."]}}, "run_times": ["r²SCAN+rVV10 relaxation, perturbation theory and Allen–Feldman sums in our DFT code (102 atoms): 625 s on 16 vCPUs (AMD EPYC)."]}